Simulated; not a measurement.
{"formula": "SrScAs", "space_group": "I4/mmm", "property": "relaxed structure and formation energy", "method": {"name": "r²SCAN+rVV10", "program": "dft"}, "notes": ["A learned potential took the relaxation's first steps, and DFT finished it. No distortion of lower symmetry was looked for, except any that an order of spins or orbitals brings, so the crystal may be unstable against one.", "The hull is built from a list of measured and predicted phases of these elements, in the same method. Most of those were relaxed by a learned potential and then loosely by DFT, which in a few left the potential's cell as it was.", "In our tests the cohesive energies of 22 transition metals missed by 0.4 eV per atom on average, and a compound carries its elements' errors in proportion.", "The states at the Fermi level are averaged over about 0.1 eV.", "Our list of phases has no other structure of this formula, so none was compared.", "r²SCAN+rVV10 can give a metal moments that are too large, or that the real one lacks, and can choose the wrong order."], "structure": {"cell": {"a": 4.414, "c": 15.978}, "sites": [["Sr", "4e", 0, 0, 0.1749], ["Sc", "4c", 0, 0.5, 0], ["As", "4e", 0, 0, 0.3803]], "relaxed_in": "r²SCAN+rVV10", "before_relaxation": {"source": "a calculated one from the Alexandria database", "space_group": "I4/mmm", "cell": {"a": 4.423, "c": 16.245}, "sites": [["Sr", "4e", 0, 0, 0.1742], ["Sc", "4c", 0, 0.5, 0], ["As", "4e", 0, 0, 0.3822]]}}, "values": {"formation_energy_eV_per_atom": -1.1, "energy_above_hull_meV_per_atom": 40, "cohesive_energy_eV_per_atom": 4.17, "band_gap_eV": 0.0, "states_at_fermi_level_per_eV_per_atom": 0.54, "unenhanced_sommerfeld_coefficient_mJ_per_K2_per_mol_of_atoms": 1.27, "density_g_per_cm3": 4.43, "volume_Å3_per_atom": 25.94, "magnetic_order": "ferromagnetic", "kind_of_order_is_decided_in_this_method": true, "net_moment_μB_per_formula_unit": 0.81, "dimensions_of_bonding": 3, "is_polar": false, "nearest_neighbours_Å": {"Sc–As": 2.92, "Sr–As": 3.24}, "neighbours": {"Sr": "5 As (4 at 3.24 and 1 at 3.28 Å) and 4 Sc at 3.56 Å", "Sc": "4 As at 2.92 Å, 4 Sc at 3.12 Å and 4 Sr at 3.56 Å", "As": "4 Sc at 2.92 Å and 5 Sr (4 at 3.24 and 1 at 3.28 Å)"}, "shortest_distances_of_other_pairs_Å": {"Sr–Sr": 3.94}, "lowest_mixture_of_other_formulas": [{"formula": "Sr5As3", "space_group": "P6_3/mcm", "share_of_atoms": 0.533, "formation_energy_eV_per_atom": -1.293, "structure_is_from": "the Materials Project"}, {"formula": "Sc7As3", "space_group": "I4/mcm", "share_of_atoms": 0.444, "formation_energy_eV_per_atom": -1.014, "structure_is_from": "the Materials Project"}, {"formula": "Sc", "share_of_atoms": 0.022}], "energy_above_that_mixture_meV_per_atom": 40}, "notes_on_the_results": {"notes": ["Through its 5 As, Sr shares edges with 8 Sr and 4 Sc, and corners with 4 Sr (Sr–As–Sr 148°) and 12 Sc. Through its 4 As, Sc shares edges with 4 Sr and 6 Sc, and corners with 12 Sr.", "The formation energy is relative to fcc Sr (ferromagnetic in r²SCAN+rVV10, unlike the real metal; the moments lower that metal by about 8 meV per Sr atom), hcp Sc (ferromagnetic in r²SCAN+rVV10, unlike the real metal; the moments lower that metal by about 40 meV per Sc atom) and grey As."], "on_the_method": {"known_error": "On compounds with a large volume per atom in our tests, it missed measured formation enthalpies by 0.06 eV per atom and volumes by 1.7% on average. Its competing phases and elements may have used any of our builds. Put on one zero, their energies agreed within 0.13 meV per atom in nine of ten, but about one magnetic run in fifty ended in another state."}}, "run_times": {"relaxation_and_ground_state": ["The learned potential PET-MAD, first guess at the structure, which DFT may not use (6 atoms): 15 s on 4 vCPUs (AMD EPYC).", "r²SCAN+rVV10 single point, 6 runs (6 atoms): from 8 s (64 k-points, spin-polarised) to 20 s (576 k-points, spin-polarised) on 4 vCPUs (AMD EPYC), summing to 82 s.", "r²SCAN+rVV10 single point, 8 runs (spin-polarised): from 8 s (12 atoms, 196 k-points, light settings) to 37 s (24 atoms, 128 k-points, light settings) on 16 vCPUs (AMD EPYC), summing to 2.5 min.", "r²SCAN+rVV10 relaxation (6 atoms, 243 k-points, spin-polarised, 6 steps): 14 s on 16 vCPUs (AMD EPYC).", "r²SCAN+rVV10 single point (6 atoms, 400 k-points, spin-polarised, light settings): 22 s on 16 vCPUs (AMD EPYC).", "r²SCAN+rVV10 single point with band energies (6 atoms, 576 k-points, bands at 172 k-points, spin-polarised): 14 s on 16 vCPUs (AMD EPYC).", "Together these used 60 vCPU-minutes."]}}